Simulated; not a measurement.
{"material": "amorphous SiO₂/largely crystalline HfO₂ with an oxide layer of 50% V and 50% Y, at 3.6×10¹⁴ cations/cm²", "family": "thinner and thicker dipole layers between amorphous silica and largely crystalline hafnia", "design": {"dopant": "V", "codopant": "Y", "share": 50, "cations": 4}, "added_cations_1e14_per_cm2": {"V": 1.81, "Y": 1.81}, "method": "Learned potentials made this structure. NEP89 quenched the two films, and PET-MAD relaxed them, and then, with every mass set to 25 u, melted the middle of the stack at 5000 K, held it at 3200 K for 4.5 ps, cooled it to 1400 K in 9 ps and then to 100 K, and relaxed it. r²SCAN at 500 eV (PAW, Γ point, dipole correction) then relaxed it for up to 12 steps, towards 0.12 eV/Å. Atoms tagged 0 stayed where the potentials put them, and those tagged 2 moved as one body. The undoped stacks' and crystalline oxides' values were calculated beforehand in the DFT code, with the same PAW files. A threshold shift is the vacuum step of a blank, which is the same stack with a layer of HfO₂, less this stack's. The blank's layer has as many cations as this one. What HSE06 adds to the blank is taken from a blank with eight. No cell was tested for whether bonds still join the silica to the hafnia.", "check_against_measurements": "At this dose the method failed its check. With La, Al and Y, mean shifts from the blank were 0.165 V off, where predicting no shift gives 0.166, though the three came out in the measured order. From the stack with no layer, which wasn't the check's zero, they were 0.05 V off. The measured values were interpolated or scaled from other doses, and the other elements and quantities are unchecked at this one. No measured shift was compared for V. Measured with Y alone, in other stacks: −0.14 V for 0.1 nm of its oxide, and −0.22 V for 0.7 nm (Zheng et al., IEEE Transactions on Electron Devices, 2022).", "limits": "There is no silicon channel, gate metal or fixed charge, and the layer was put at the interface by hand. The potentials have no explicit long-range electrostatics. PET-MAD's energies favour large dipoles more than r²SCAN's do, so it probably exaggerates differences between layers. The slab's free faces can set its gap. The melt's height is fixed by an assumed volume for each oxide, which the added thickness mostly repeats.", "note": "This is one small glass. Its step scatters from glass to glass by 0.6 to 1.2 V, depending on the layer, so only the mean of many is a prediction. A state's shares are as the DFT code divides it among the atoms, and another division would give other shares.", "zero_of_the_shifts": "The blank only adds HfO₂ to HfO₂, which should shift nothing, yet its vacuum step lies 0.21 ± 0.05 V from that of the stack with no layer, for an unknown cause. So the zero of these shifts is unsure by about that much, and those from the blank were mostly more negative than the measured ones. This layer's mean shift is negative from the blank and positive from the stack with no layer, so the calculation doesn't show which way it moves a threshold.", "threshold_shift_of_all_cells_V": {"mean": -0.202, "standard_error": 0.075, "cells": 128, "mean_from_the_stack_with_no_layer": 0.011}, "r2SCAN": {"vacuum_step_hafnia_less_silica_eV": -1.403, "slab_gap_eV": 2.289, "highest_filled_state_shares": {"Si": 0.0, "O": 0.95, "Hf": 0.05, "Y": 0.0, "V": 0.0}, "lowest_empty_state_shares": {"Si": 0.01, "O": 0.27, "Hf": 0.02, "Y": 0.01, "V": 0.69}, "threshold_shift_V": 0.242, "largest_force_left_eV_per_angstrom": 0.114, "dopants": {"V": {"effective_coordination_number": 3.82, "oxygen_bond_angstrom": 1.697, "share_of_its_oxygens_on_Si": 0.5, "share_of_its_oxygens_on_Hf": 0.38}, "Y": {"effective_coordination_number": 4.63, "oxygen_bond_angstrom": 2.246, "share_of_its_oxygens_on_Si": 0.2, "share_of_its_oxygens_on_Hf": 0.8}}, "Si_O_Si_bridges": 44, "oxygens_on_one_Si": 8, "O_O_bonds": 0}, "structure_from_the_learned_potentials": {"cell_angstrom": [10.5, 10.5, 28.0], "elements": "Si Si O O Si O O Si O Si Si Si O O O O Si Si O O O O Si O O O O O Si O Si O O O O O Si O Si O Si O O O O O O O O O Si O Si Si Si Si O Si O O O O O Si Si O O O O O O Si O Hf O Hf O O O O O O O O O Hf O Hf Hf O O O O O O Hf Hf O Hf Hf O O O O O O Hf Hf O Hf Hf Hf O O Hf O Hf O O Hf O Hf O O Hf Hf O Hf O O O O O O Hf O O O O Hf O Hf O O Y V O Y O V O O O O O O", "tags": "011000010001101000101101010110100101011010111000000101110001111011010101222121111121211212211212111121122221112122212222222212112221112211221111111111111111", "positions_angstrom": [[4.136, 7.156, 6.258], [4.53, 0.066, 12.543], [7.637, 2.218, 10.923], [8.192, 3.64, 8.576], [0.783, 10.255, 5.91], [3.46, 0.611, 8.942], [5.888, 6.121, 8.476], [4.901, 6.426, 11.651], [10.328, 5.417, 7.854], [1.398, 2.364, 6.403], [1.23, 7.497, 5.829], [6.765, 8.548, 12.288], [5.312, 9.257, 12.025], [1.045, 3.868, 5.979], [4.814, 4.974, 10.937], [9.166, 0.664, 8.775], [3.33, 0.616, 7.334], [4.938, 7.411, 8.873], [6.359, 6.944, 12.157], [4.761, 0.127, 6.795], [6.213, 3.615, 12.666], [6.888, 8.86, 17.908], [5.347, 4.935, 7.454], [2.442, 9.062, 10.2], [4.253, 4.158, 8.363], [3.786, 10.364, 13.942], [7.31, 9.97, 7.011], [1.245, 6.738, 9.91], [9.165, 7.948, 10.765], [4.71, 5.647, 6.138], [8.525, 3.342, 10.125], [0.608, 2.029, 7.784], [0.932, 1.259, 5.274], [1.105, 0.781, 10.072], [3.703, 7.352, 7.816], [5.196, 2.564, 10.336], [5.804, 9.42, 7.079], [2.724, 3.41, 10.452], [8.921, 5.308, 12.335], [8.168, 1.87, 6.629], [10.498, 1.532, 9.199], [9.794, 10.191, 6.506], [5.803, 1.138, 12.598], [3.406, 0.599, 11.509], [3.996, 6.464, 12.993], [0.265, 6.257, 5.385], [1.03, 7.616, 7.458], [5.348, 8.243, 6.011], [2.071, 10.156, 6.928], [5.714, 8.797, 8.583], [7.937, 3.423, 7.002], [10.035, 2.771, 10.134], [8.584, 0.428, 7.253], [1.411, 8.049, 10.888], [4.219, 3.816, 9.964], [2.387, 6.414, 13.291], [6.418, 3.913, 6.826], [10.377, 4.962, 6.292], [2.784, 7.264, 5.401], [4.438, 7.348, 10.392], [10.492, 8.848, 10.988], [8.303, 4.708, 10.955], [9.937, 4.242, 12.931], [0.256, 6.779, 8.623], [2.583, 0.158, 10.197], [7.793, 8.748, 11.012], [2.973, 2.084, 6.705], [9.342, 7.369, 9.238], [0.846, 8.879, 5.058], [9.328, 6.803, 11.94], [8.918, 4.305, 6.048], [6.174, 2.357, 11.59], [3.537, 0.305, 22.877], [10.157, 7.303, 21.414], [6.023, 2.054, 21.114], [8.707, 5.498, 18.746], [6.021, 5.553, 21.121], [5.689, 0.038, 15.926], [1.693, 6.043, 17.869], [7.914, 1.213, 17.002], [4.503, 5.538, 17.233], [9.774, 9.104, 17.032], [0.772, 9.052, 21.122], [0.927, 3.643, 15.488], [0.769, 5.554, 21.127], [3.599, 10.073, 15.857], [5.132, 2.211, 17.436], [2.244, 2.054, 22.506], [10.398, 2.716, 14.151], [8.785, 3.802, 22.882], [8.746, 2.059, 20.918], [7.434, 9.148, 13.618], [7.593, 0.399, 19.33], [3.499, 2.06, 20.922], [10.418, 2.177, 17.448], [10.156, 3.803, 21.411], [3.58, 1.986, 18.708], [3.722, 3.062, 13.038], [5.924, 4.096, 17.541], [8.845, 1.986, 18.745], [6.022, 9.052, 21.119], [6.992, 5.977, 17.783], [10.002, 3.906, 19.25], [3.497, 9.051, 20.925], [3.535, 3.803, 22.88], [8.743, 5.552, 20.926], [2.243, 5.552, 22.51], [6.214, 0.4, 17.843], [1.924, 4.978, 12.648], [0.43, 0.265, 16.778], [2.243, 9.052, 22.509], [0.69, 4.072, 17.394], [8.786, 0.306, 22.872], [8.784, 7.303, 22.884], [7.492, 9.052, 22.507], [4.556, 7.145, 19.284], [10.16, 0.304, 21.405], [6.344, 3.802, 22.932], [3.494, 5.552, 20.924], [7.494, 2.054, 22.502], [3.534, 7.302, 22.879], [4.91, 0.304, 21.408], [6.346, 0.305, 22.932], [1.094, 3.802, 22.938], [3.294, 5.462, 18.849], [7.492, 5.552, 22.509], [1.667, 9.38, 15.963], [5.495, 7.392, 17.618], [1.097, 0.304, 22.932], [1.094, 7.305, 22.942], [6.344, 7.304, 22.934], [2.592, 0.899, 17.246], [4.714, 0.378, 19.238], [10.126, 0.225, 19.099], [4.906, 3.803, 21.407], [8.746, 9.049, 20.924], [4.718, 3.877, 19.275], [4.195, 8.353, 16.538], [0.772, 2.055, 21.119], [4.907, 7.301, 21.408], [10.049, 0.84, 15.06], [8.742, 9.19, 18.811], [9.506, 7.324, 19.232], [9.772, 5.51, 17.056], [7.674, 0.378, 14.88], [7.093, 3.924, 14.093], [7.57, 3.612, 18.571], [0.765, 7.356, 16.398], [1.815, 7.611, 12.361], [2.39, 3.349, 12.236], [1.841, 6.606, 14.765], [1.236, 2.174, 12.837], [6.203, 4.067, 15.504], [8.168, 2.579, 14.252], [7.891, 5.383, 13.677], [2.324, 3.608, 18.511]]}, "structure_after_r2SCAN": {"cell_angstrom": [10.5, 10.5, 28.0], "elements": "Si Si O O Si O O Si O Si Si Si O O O O Si Si O O O O Si O O O O O Si O Si O O O O O Si O Si O Si O O O O O O O O O Si O Si Si Si Si O Si O O O O O Si Si O O O O O O Si O Hf O Hf O O O O O O O O O Hf O Hf Hf O O O O O O Hf Hf O Hf Hf O O O O O O Hf Hf O Hf Hf Hf O O Hf O Hf O O Hf O Hf O O Hf Hf O Hf O O O O O O Hf O O O O Hf O Hf O O Y V O Y O V O O O O O O", "tags": "011000010001101000101101010110100101011010111000000101110001111011010101222121111121211212211212111121122221112122212222222212112221112211221111111111111111", "positions_angstrom": [[4.136, 7.156, 6.258], [4.554, 0.002, 12.498], [7.686, 2.173, 10.887], [8.192, 3.64, 8.576], [0.783, 10.255, 5.91], [3.46, 0.611, 8.942], [5.888, 6.121, 8.476], [4.932, 6.368, 11.634], [10.328, 5.417, 7.854], [1.398, 2.364, 6.403], [1.23, 7.497, 5.829], [6.784, 8.472, 12.295], [5.329, 9.17, 12.032], [1.045, 3.868, 5.979], [4.831, 4.92, 10.924], [9.166, 0.664, 8.775], [3.33, 0.616, 7.334], [4.938, 7.411, 8.873], [6.4, 6.873, 12.12], [4.761, 0.127, 6.795], [6.248, 3.539, 12.61], [6.926, 8.783, 17.811], [5.347, 4.935, 7.454], [2.457, 9.022, 10.155], [4.253, 4.158, 8.363], [3.803, 10.335, 13.895], [7.31, 9.97, 7.011], [1.252, 6.701, 9.902], [9.202, 7.923, 10.79], [4.71, 5.647, 6.138], [8.557, 3.323, 10.107], [0.608, 2.029, 7.784], [0.932, 1.259, 5.274], [1.101, 0.73, 10.057], [3.703, 7.352, 7.816], [5.246, 2.527, 10.272], [5.804, 9.42, 7.079], [2.76, 3.336, 10.414], [8.977, 5.262, 12.322], [8.168, 1.87, 6.629], [10.51, 1.512, 9.19], [9.794, 10.191, 6.506], [5.835, 1.058, 12.51], [3.423, 0.536, 11.479], [4.051, 6.399, 12.993], [0.265, 6.257, 5.385], [1.03, 7.616, 7.458], [5.348, 8.243, 6.011], [2.071, 10.156, 6.928], [5.714, 8.797, 8.583], [7.937, 3.423, 7.002], [10.068, 2.764, 10.117], [8.584, 0.428, 7.253], [1.446, 8.009, 10.874], [4.248, 3.772, 9.944], [2.436, 6.344, 13.248], [6.418, 3.913, 6.826], [10.377, 4.962, 6.292], [2.784, 7.264, 5.401], [4.446, 7.305, 10.393], [10.533, 8.812, 11.019], [8.337, 4.679, 10.949], [9.992, 4.198, 12.915], [0.256, 6.779, 8.623], [2.583, 0.118, 10.176], [7.828, 8.715, 11.044], [2.973, 2.084, 6.705], [9.358, 7.376, 9.252], [0.846, 8.879, 5.058], [9.378, 6.766, 11.952], [8.918, 4.305, 6.048], [6.212, 2.291, 11.529], [3.574, 0.238, 22.758], [10.194, 7.236, 21.294], [6.06, 1.987, 20.994], [8.757, 5.429, 18.627], [6.057, 5.486, 21.001], [5.732, -0.032, 15.861], [1.744, 5.972, 17.761], [7.948, 1.16, 16.914], [4.555, 5.459, 17.113], [9.778, 9.041, 16.91], [0.808, 8.984, 21.002], [1.002, 3.529, 15.393], [0.806, 5.487, 21.007], [3.63, 10.008, 15.799], [5.172, 2.133, 17.34], [2.281, 1.987, 22.386], [10.447, 2.621, 14.082], [8.822, 3.735, 22.763], [8.783, 1.992, 20.798], [7.44, 9.027, 13.644], [7.643, 0.331, 19.233], [3.536, 1.993, 20.802], [10.468, 2.112, 17.356], [10.193, 3.736, 21.291], [3.616, 1.925, 18.597], [3.759, 2.991, 12.988], [5.973, 4.014, 17.449], [8.89, 1.927, 18.635], [6.058, 8.985, 20.999], [7.048, 5.894, 17.666], [10.053, 3.845, 19.129], [3.534, 8.984, 20.805], [3.572, 3.736, 22.76], [8.78, 5.485, 20.806], [2.28, 5.485, 22.391], [6.249, 0.325, 17.773], [1.972, 4.925, 12.576], [0.472, 0.193, 16.718], [2.279, 8.985, 22.389], [0.747, 4.005, 17.292], [8.822, 0.239, 22.753], [8.821, 7.236, 22.764], [7.529, 8.984, 22.387], [4.616, 7.081, 19.155], [10.197, 0.236, 21.286], [6.381, 3.735, 22.812], [3.531, 5.485, 20.804], [7.53, 1.987, 22.383], [3.571, 7.235, 22.759], [4.946, 0.237, 21.288], [6.383, 0.238, 22.812], [1.131, 3.734, 22.818], [3.35, 5.401, 18.729], [7.528, 5.485, 22.389], [1.706, 9.301, 15.908], [5.548, 7.302, 17.485], [1.134, 0.237, 22.812], [1.131, 7.238, 22.822], [6.38, 7.237, 22.815], [2.615, 0.838, 17.168], [4.734, 0.302, 19.128], [10.174, 0.146, 18.977], [4.943, 3.736, 21.287], [8.783, 8.982, 20.804], [4.768, 3.812, 19.162], [4.24, 8.293, 16.45], [0.809, 1.988, 20.999], [4.943, 7.234, 21.288], [10.094, 0.762, 14.994], [8.775, 9.11, 18.698], [9.566, 7.256, 19.11], [9.824, 5.432, 16.941], [7.743, 0.29, 14.846], [7.146, 3.839, 14.024], [7.624, 3.546, 18.468], [0.772, 7.289, 16.321], [1.899, 7.564, 12.327], [2.427, 3.289, 12.186], [1.86, 6.511, 14.712], [1.27, 2.106, 12.75], [6.241, 3.951, 15.416], [8.223, 2.497, 14.176], [7.932, 5.321, 13.655], [2.378, 3.548, 18.406]]}, "run_times": ["melt and quench of 2 cells with the learned potential PET-MAD, 64 runs (156 atoms): 1,928 to 7,287 s each on 4 vCPUs (AMD EPYC, Intel Xeon).", "r²SCAN relaxation, 128 runs (156 atoms): 80 to 894 s each on 16 vCPUs (AMD EPYC, Intel Xeon).", "HSE06 single point, 4 runs (156 atoms): 507 to 569 s each on 16 vCPUs (AMD EPYC)."]}